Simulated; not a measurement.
{"material": "amorphous Al₀.₉Sr₀.₁O₀.₈₈N₀.₃₈ on GaN", "family": "amorphous insulators on GaN and silicon carbide", "design": {"channel": "GaN", "host": "Al", "guest": "Sr", "share": 0.1, "nitrogen": 0.3}, "what": "one periodic stack of amorphous Al₀.₉Sr₀.₁O₀.₈₈N₀.₃₈ and GaN(0001), with two interfaces", "formula": "Al53Ga120Sr6H18N145O57", "method": "Quenched from the melt with the learned potential PET-MAD, and partly relaxed in r²SCAN with the channel's inner planes held. The barriers use this stack's line-up, HSE06 edges for the channel, and dielectric-dependent PBE0 edges for the vibrating glass. The channel is two mirrored halves, whose backs are capped with hydrogen and face each other across a gap.", "check_against_measurements": {"summary": "Barriers for holes were compared with 18 photoemission values from three groups, mostly of simple oxides on GaN. A change of insulator within one group's values was 0.63 eV off, against 1.03 eV for predicting no change, but among the metal oxides alone it was hardly better than predicting no change. Barriers for electrons failed the same check (1.6 eV off, no better than no change), and oxynitrides, the interface's own dipole and the other properties are unchecked.", "properties": {"barrier for holes": {"bar": "missed, with an error in a change of 0.63 eV, where 0.5 was allowed and predicting no change gives 1.03", "least_change_taken_as_resolved": "0.65 eV"}}, "failed": {"barrier for electrons": "an error in a change of 1.63 eV, against a bar of 0.50 and 1.60 for predicting no change"}}, "known_limit": "Against 12 measured cases on GaN and SiC, ten of this method's conduction edges were within about 0.8 eV, as often high as low. MgO's was about 3 eV too low, and that of an oxide of Al and Ti 1.5 eV too high. So a change in the barrier for electrons between insulators was no better than predicting none.", "caveats": ["By our own rule, a cell is partly crystallised if its cations' strongest Bragg peak is over half a perfect crystal's. Glassy ones have 0.15 to 0.4 of it, and some lie between.", "The hybrid's gaps of these glasses can miss those of real films by about 2 eV either way. Silica's is 9.9 eV against a measured 8.9 (Afanas'ev and Stesmans, 2000), and MgO's barriers on GaN are 2.3 eV for holes and 0.1 for electrons, against a measured 1.2 and 2.8 (Supardan and colleagues, 2019)."], "against_photoemission": "This very pair wasn't compared. In the check's Al₂O₃ on GaN, the insulator's conduction edge over the channel's valence edge is 0.13 eV above the median of 3 series of measurements (whose values span 0.8 eV), and the barrier for holes is within 0.1 eV of the median of 2 series of measurements (whose values span 0.8 eV). Nitrogen moves the valence edge, and this design may miss by another amount.", "quench_ps": 13.8, "partly_crystallised": false, "strongest_bragg_peak_of_the_cations": 0.143, "barriers_ev": {"electrons": 1.254, "holes": 0.664}, "r2scan_gap_at_one_k_point_ev": 1.666, "largest_force_left_ev_angstrom": 0.079, "structure_from_learned_potential": {"lattice_angstrom": [[9.567, 5.524, 0.0], [-9.567, 5.524, 0.0], [0.0, 0.0, 47.164]], "sites_fractional": [["Ga", 0.9862, 0.4881, 0.5962], ["Ga", 0.1645, 0.8278, 0.5904], ["Ga", 0.9988, 0.9928, 0.5958], ["Ga", 0.1628, 0.3287, 0.5989], ["Ga", 0.3306, 0.6606, 0.5957], ["Ga", 0.3275, 0.1598, 0.5923], ["Ga", 0.4875, 0.4938, 0.5985], ["Ga", 0.6658, 0.8311, 0.587], ["Ga", 0.4913, 0.995, 0.5966], ["Ga", 0.6602, 0.3321, 0.593], ["Ga", 0.8397, 0.6686, 0.5967], ["Ga", 0.8295, 0.1601, 0.593], ["N", 0.16, 0.6548, 0.5821], ["N", 0.333, 0.9961, 0.5793], ["N", 0.1625, 0.1642, 0.5814], ["N", 0.3265, 0.4943, 0.5819], ["N", 0.497, 0.8312, 0.5813], ["N", 0.494, 0.3321, 0.5809], ["N", 0.6634, 0.6603, 0.5838], ["N", 0.8331, 0.9959, 0.5794], ["N", 0.661, 0.1622, 0.5822], ["N", 0.8279, 0.4987, 0.5812], ["N", 0.9976, 0.8295, 0.5794], ["N", 0.9965, 0.3277, 0.5819], ["Ga", 0.1654, 0.6637, 0.5401], ["Ga", 0.334, 0.0003, 0.5388], ["Ga", 0.1657, 0.1672, 0.5403], ["Ga", 0.3321, 0.4982, 0.5408], ["Ga", 0.4975, 0.8332, 0.5392], ["Ga", 0.4989, 0.3336, 0.5398], ["Ga", 0.6664, 0.6627, 0.5401], ["Ga", 0.8355, 0.0011, 0.5384], ["Ga", 0.6656, 0.1659, 0.5401], ["Ga", 0.8336, 0.5004, 0.54], ["Ga", 0.999, 0.8334, 0.5391], ["Ga", 0.0012, 0.3335, 0.5405], ["N", 0.0, 0.5, 0.5263], ["N", 0.1667, 0.8333, 0.5263], ["N", 0.0, 0.0, 0.5263], ["N", 0.1667, 0.3333, 0.5263], ["N", 0.3333, 0.6667, 0.5263], ["N", 0.3333, 0.1667, 0.5263], ["N", 0.5, 0.5, 0.5263], ["N", 0.6667, 0.8333, 0.5263], ["N", 0.5, 0.0, 0.5263], ["N", 0.6667, 0.3333, 0.5263], ["N", 0.8333, 0.6667, 0.5263], ["N", 0.8333, 0.1667, 0.5263], ["Ga", 0.0, 0.5, 0.4848], ["Ga", 0.1667, 0.8333, 0.4848], ["Ga", 0.0, 0.0, 0.4848], ["Ga", 0.1667, 0.3333, 0.4848], ["Ga", 0.3333, 0.6667, 0.4848], ["Ga", 0.3333, 0.1667, 0.4848], ["Ga", 0.5, 0.5, 0.4848], ["Ga", 0.6667, 0.8333, 0.4848], ["Ga", 0.5, 0.0, 0.4848], ["Ga", 0.6667, 0.3333, 0.4848], ["Ga", 0.8333, 0.6667, 0.4848], ["Ga", 0.8333, 0.1667, 0.4848], ["N", 0.1667, 0.6667, 0.4712], ["N", 0.3333, 1.0, 0.4712], ["N", 0.1667, 0.1667, 0.4712], ["N", 0.3333, 0.5, 0.4712], ["N", 0.5, 0.8333, 0.4712], ["N", 0.5, 0.3333, 0.4712], ["N", 0.6667, 0.6667, 0.4712], ["N", 0.8333, 1.0, 0.4712], ["N", 0.6667, 0.1667, 0.4712], ["N", 0.8333, 0.5, 0.4712], ["N", 0.0, 0.8333, 0.4712], ["N", 1.0, 0.3333, 0.4712], ["Ga", 0.1667, 0.6667, 0.4297], ["Ga", 0.3333, 1.0, 0.4297], ["Ga", 0.1667, 0.1667, 0.4297], ["Ga", 0.3333, 0.5, 0.4297], ["Ga", 0.5, 0.8333, 0.4297], ["Ga", 0.5, 0.3333, 0.4297], ["Ga", 0.6667, 0.6667, 0.4297], ["Ga", 0.8333, 1.0, 0.4297], ["Ga", 0.6667, 0.1667, 0.4297], ["Ga", 0.8333, 0.5, 0.4297], ["Ga", 0.0, 0.8333, 0.4297], ["Ga", 1.0, 0.3333, 0.4297], ["N", 0.0, 0.5, 0.4161], ["N", 0.1667, 0.8333, 0.4161], ["N", 0.0, 0.0, 0.4161], ["N", 0.1667, 0.3333, 0.4161], ["N", 0.3333, 0.6667, 0.4161], ["N", 0.3333, 0.1667, 0.4161], ["N", 0.5, 0.5, 0.4161], ["N", 0.6667, 0.8333, 0.4161], ["N", 0.5, 0.0, 0.4161], ["N", 0.6667, 0.3333, 0.4161], ["N", 0.8333, 0.6667, 0.4161], ["N", 0.8333, 0.1667, 0.4161], ["Ga", 0.0, 0.5, 0.3746], ["Ga", 0.1667, 0.8333, 0.3746], ["Ga", 0.0, 0.0, 0.3746], ["Ga", 0.1667, 0.3333, 0.3746], ["Ga", 0.3333, 0.6667, 0.3746], ["Ga", 0.3333, 0.1667, 0.3746], ["Ga", 0.5, 0.5, 0.3746], ["Ga", 0.6667, 0.8333, 0.3746], ["Ga", 0.5, 0.0, 0.3746], ["Ga", 0.6667, 0.3333, 0.3746], ["Ga", 0.8333, 0.6667, 0.3746], ["Ga", 0.8333, 0.1667, 0.3746], ["N", 0.1667, 0.6667, 0.3611], ["N", 0.3333, 1.0, 0.3611], ["N", 0.1667, 0.1667, 0.3611], ["N", 0.3333, 0.5, 0.3611], ["N", 0.5, 0.8333, 0.3611], ["N", 0.5, 0.3333, 0.3611], ["N", 0.6667, 0.6667, 0.3611], ["N", 0.8333, 1.0, 0.3611], ["N", 0.6667, 0.1667, 0.3611], ["N", 0.8333, 0.5, 0.3611], ["N", 0.0, 0.8333, 0.3611], ["N", 1.0, 0.3333, 0.3611], ["H", 0.3333, 1.0, 0.3394], ["H", 0.1667, 0.1667, 0.3394], ["H", 0.3333, 0.5, 0.3394], ["H", 0.5, 0.8333, 0.3394], ["H", 0.6667, 0.6667, 0.3394], ["H", 0.6667, 0.1667, 0.3394], ["H", 0.8333, 0.5, 0.3394], ["H", 0.0, 0.8333, 0.3394], ["H", 1.0, 0.3333, 0.3394], ["Ga", 0.0039, 0.5038, 0.9991], ["Ga", 0.1684, 0.836, 0.0006], ["Ga", 0.0102, 0.011, 0.9972], ["Ga", 0.1702, 0.3351, 0.0005], ["Ga", 0.3322, 0.668, 0.9991], ["Ga", 0.3431, 0.1701, 0.9972], ["Ga", 0.4986, 0.5056, 0.9991], ["Ga", 0.6732, 0.8392, 0.002], ["Ga", 0.5048, 0.0, 0.9978], ["Ga", 0.6696, 0.3425, 0.0038], ["Ga", 0.8377, 0.6736, 0.0009], ["Ga", 0.8378, 0.1736, 0.0035], ["N", 0.168, 0.6699, 0.0139], ["N", 0.3391, 0.0017, 0.0122], ["N", 0.1758, 0.1693, 0.0132], ["N", 0.3354, 0.505, 0.0139], ["N", 0.5027, 0.8355, 0.0129], ["N", 0.5009, 0.3403, 0.0142], ["N", 0.668, 0.6692, 0.0138], ["N", 0.8401, 0.006, 0.0142], ["N", 0.6657, 0.1694, 0.0135], ["N", 0.8397, 0.5071, 0.0144], ["N", 0.0045, 0.8415, 0.0132], ["N", 0.0054, 0.3404, 0.0148], ["Ga", 0.1668, 0.6668, 0.0549], ["Ga", 0.3343, 0.001, 0.0542], ["Ga", 0.1679, 0.1664, 0.0543], ["Ga", 0.3339, 0.5009, 0.0549], ["Ga", 0.4997, 0.8336, 0.0547], ["Ga", 0.4985, 0.334, 0.0551], ["Ga", 0.6662, 0.6659, 0.0551], ["Ga", 0.8351, 0.0004, 0.0553], ["Ga", 0.6657, 0.166, 0.0553], ["Ga", 0.8353, 0.5014, 0.0555], ["Ga", 0.0009, 0.8352, 0.0547], ["Ga", 0.0018, 0.3352, 0.0555], ["N", 0.0, 0.5, 0.0686], ["N", 0.1667, 0.8333, 0.0686], ["N", 0.0, 0.0, 0.0686], ["N", 0.1667, 0.3333, 0.0686], ["N", 0.3333, 0.6667, 0.0686], ["N", 0.3333, 0.1667, 0.0686], ["N", 0.5, 0.5, 0.0686], ["N", 0.6667, 0.8333, 0.0686], ["N", 0.5, 0.0, 0.0686], ["N", 0.6667, 0.3333, 0.0686], ["N", 0.8333, 0.6667, 0.0686], ["N", 0.8333, 0.1667, 0.0686], ["Ga", 0.0, 0.5, 0.1101], ["Ga", 0.1667, 0.8333, 0.1101], ["Ga", 0.0, 0.0, 0.1101], ["Ga", 0.1667, 0.3333, 0.1101], ["Ga", 0.3333, 0.6667, 0.1101], ["Ga", 0.3333, 0.1667, 0.1101], ["Ga", 0.5, 0.5, 0.1101], ["Ga", 0.6667, 0.8333, 0.1101], ["Ga", 0.5, 0.0, 0.1101], ["Ga", 0.6667, 0.3333, 0.1101], ["Ga", 0.8333, 0.6667, 0.1101], ["Ga", 0.8333, 0.1667, 0.1101], ["N", 0.1667, 0.6667, 0.1237], ["N", 0.3333, 1.0, 0.1237], ["N", 0.1667, 0.1667, 0.1237], ["N", 0.3333, 0.5, 0.1237], ["N", 0.5, 0.8333, 0.1237], ["N", 0.5, 0.3333, 0.1237], ["N", 0.6667, 0.6667, 0.1237], ["N", 0.8333, 1.0, 0.1237], ["N", 0.6667, 0.1667, 0.1237], ["N", 0.8333, 0.5, 0.1237], ["N", 0.0, 0.8333, 0.1237], ["N", 1.0, 0.3333, 0.1237], ["Ga", 0.1667, 0.6667, 0.1652], ["Ga", 0.3333, 1.0, 0.1652], ["Ga", 0.1667, 0.1667, 0.1652], ["Ga", 0.3333, 0.5, 0.1652], ["Ga", 0.5, 0.8333, 0.1652], ["Ga", 0.5, 0.3333, 0.1652], ["Ga", 0.6667, 0.6667, 0.1652], ["Ga", 0.8333, 1.0, 0.1652], ["Ga", 0.6667, 0.1667, 0.1652], ["Ga", 0.8333, 0.5, 0.1652], ["Ga", 0.0, 0.8333, 0.1652], ["Ga", 1.0, 0.3333, 0.1652], ["N", 0.0, 0.5, 0.1788], ["N", 0.1667, 0.8333, 0.1788], ["N", 0.0, 0.0, 0.1788], ["N", 0.1667, 0.3333, 0.1788], ["N", 0.3333, 0.6667, 0.1788], ["N", 0.3333, 0.1667, 0.1788], ["N", 0.5, 0.5, 0.1788], ["N", 0.6667, 0.8333, 0.1788], ["N", 0.5, 0.0, 0.1788], ["N", 0.6667, 0.3333, 0.1788], ["N", 0.8333, 0.6667, 0.1788], ["N", 0.8333, 0.1667, 0.1788], ["Ga", 0.0, 0.5, 0.2203], ["Ga", 0.1667, 0.8333, 0.2203], ["Ga", 0.0, 0.0, 0.2203], ["Ga", 0.1667, 0.3333, 0.2203], ["Ga", 0.3333, 0.6667, 0.2203], ["Ga", 0.3333, 0.1667, 0.2203], ["Ga", 0.5, 0.5, 0.2203], ["Ga", 0.6667, 0.8333, 0.2203], ["Ga", 0.5, 0.0, 0.2203], ["Ga", 0.6667, 0.3333, 0.2203], ["Ga", 0.8333, 0.6667, 0.2203], ["Ga", 0.8333, 0.1667, 0.2203], ["N", 0.1667, 0.6667, 0.2338], ["N", 0.3333, 1.0, 0.2338], ["N", 0.1667, 0.1667, 0.2338], ["N", 0.3333, 0.5, 0.2338], ["N", 0.5, 0.8333, 0.2338], ["N", 0.5, 0.3333, 0.2338], ["N", 0.6667, 0.6667, 0.2338], ["N", 0.8333, 1.0, 0.2338], ["N", 0.6667, 0.1667, 0.2338], ["N", 0.8333, 0.5, 0.2338], ["N", 0.0, 0.8333, 0.2338], ["N", 1.0, 0.3333, 0.2338], ["H", 0.3333, 1.0, 0.2555], ["H", 0.1667, 0.1667, 0.2555], ["H", 0.3333, 0.5, 0.2555], ["H", 0.5, 0.8333, 0.2555], ["H", 0.6667, 0.6667, 0.2555], ["H", 0.6667, 0.1667, 0.2555], ["H", 0.8333, 0.5, 0.2555], ["H", 0.0, 0.8333, 0.2555], ["H", 1.0, 0.3333, 0.2555], ["N", 0.7476, 0.981, 0.7801], ["N", 0.1688, 0.3284, 0.9608], ["Al", 0.128, 0.3711, 0.7274], ["N", 0.5106, 0.9965, 0.9544], ["Al", 0.3099, 0.9904, 0.6493], ["N", 0.9933, 0.9841, 0.635], ["O", 0.0032, 0.3284, 0.9213], ["Al", 0.0356, 0.8531, 0.6473], ["Sr", 0.9142, 0.2823, 0.8688], ["O", 0.1106, 0.9022, 0.8745], ["O", 0.3071, 0.5186, 0.9149], ["O", 0.6904, 0.8471, 0.9618], ["Al", 0.9943, 0.6658, 0.9464], ["O", 0.6527, 0.5522, 0.8275], ["O", 0.6223, 0.2886, 0.7245], ["Al", 0.2988, 0.3705, 0.66], ["Al", 0.2367, 0.5763, 0.8533], ["O", 0.0045, 0.3807, 0.7057], ["Al", 0.2752, 0.3858, 0.889], ["O", 0.5632, 0.7844, 0.7317], ["Al", 0.0848, 0.6481, 0.817], ["Al", 0.3471, 0.3081, 0.8289], ["Al", 0.562, 0.772, 0.8809], ["N", 0.8303, 0.2768, 0.7738], ["O", 0.7255, 0.381, 0.8627], ["Al", 0.582, 0.8139, 0.7692], ["Al", 0.3227, 0.8245, 0.9439], ["O", 0.7118, 0.2641, 0.9215], ["Al", 0.516, 0.5619, 0.8474], ["Al", 0.0152, 0.1096, 0.832], ["Al", 0.6669, 0.5134, 0.9495], ["Al", 0.5889, 0.5255, 0.7917], ["Al", 0.0054, 0.8458, 0.8446], ["O", 0.7884, 0.4994, 0.6818], ["O", 0.4474, 0.2212, 0.8279], ["Sr", 0.6908, 0.651, 0.6659], ["O", 0.3975, 0.3955, 0.8625], ["O", 0.9862, 0.8686, 0.7625], ["O", 0.9366, 0.4496, 0.6342], ["Al", 0.433, 0.8114, 0.6565], ["Al", 0.6077, 0.1438, 0.706], ["Al", 0.8465, 0.8486, 0.9473], ["N", 0.1656, 0.9225, 0.6787], ["Al", 0.8436, 0.8685, 0.785], ["Al", 0.0123, 0.7212, 0.7535], ["Al", 0.41, 0.3777, 0.7116], ["O", 0.9785, 0.0894, 0.8689], ["N", 0.7294, 0.0816, 0.7195], ["N", 0.6414, 0.1505, 0.8255], ["Al", 0.6788, 0.9063, 0.7061], ["Al", 0.5577, 0.199, 0.8528], ["O", 0.1614, 0.8152, 0.96], ["Al", 0.2703, 0.8709, 0.7011], ["Al", 0.5542, 0.208, 0.8002], ["O", 0.3537, 0.1501, 0.6316], ["Al", 0.7867, 0.5249, 0.8387], ["N", 0.7271, 0.2166, 0.674], ["N", 0.1399, 0.3116, 0.6393], ["O", 0.3966, 0.7243, 0.7765], ["O", 0.9701, 0.6732, 0.9094], ["O", 0.8415, 0.8342, 0.9089], ["O", 0.423, 0.6641, 0.857], ["N", 0.9631, 0.2236, 0.8156], ["Sr", 0.1321, 0.536, 0.6651], ["Al", 0.3284, 0.3222, 0.9465], ["Al", 0.6517, 0.3437, 0.8973], ["N", 0.9972, 0.0159, 0.9568], ["N", 0.4121, 0.4777, 0.808], ["O", 0.1866, 0.1658, 0.822], ["O", 0.9497, 0.1244, 0.6833], ["N", 0.4775, 0.9799, 0.6376], ["Al", 0.6624, 0.0621, 0.6514], ["O", 0.1067, 0.8149, 0.8216], ["Al", 0.2306, 0.6735, 0.7574], ["N", 0.4661, 0.4648, 0.638], ["O", 0.4999, 0.1916, 0.8875], ["Sr", 0.2123, 0.0058, 0.7903], ["Al", 0.6468, 0.9515, 0.9389], ["O", 0.3121, 0.7557, 0.6838], ["Al", 0.9862, 0.1751, 0.9451], ["O", 0.8948, 0.5206, 0.8117], ["N", 0.5879, 0.5234, 0.7159], ["O", 0.614, 0.8917, 0.6703], ["Al", 0.4823, 0.3117, 0.6461], ["Al", 0.7302, 0.4754, 0.717], ["Al", 0.8086, 0.4345, 0.7749], ["O", 0.2661, 0.821, 0.9094], ["O", 0.9328, 0.9236, 0.8199], ["N", 0.4966, 0.5072, 0.9564], ["O", 0.8816, 0.6953, 0.635], ["O", 0.5376, 0.7908, 0.9177], ["O", 0.1983, 0.5683, 0.8165], ["Al", 0.3089, 0.5459, 0.7918], ["Al", 0.7966, 0.6695, 0.8931], ["O", 0.6896, 0.9324, 0.8699], ["Al", 0.8167, 0.1273, 0.7528], ["O", 0.847, 0.193, 0.9644], ["O", 0.0108, 0.2075, 0.7483], ["O", 0.6684, 0.3586, 0.9638], ["O", 0.3496, 0.2575, 0.7396], ["Al", 0.122, 0.7556, 0.8865], ["N", 0.3185, 0.6643, 0.9587], ["Sr", 0.0471, 0.0151, 0.7125], ["O", 0.2613, 0.2595, 0.912], ["O", 0.4346, 0.023, 0.7021], ["O", 0.813, 0.0521, 0.9208], ["O", 0.7864, 0.8266, 0.7093], ["O", 0.3537, 0.6666, 0.6343], ["N", 0.6732, 0.7036, 0.774], ["O", 0.8167, 0.1105, 0.6313], ["O", 0.1118, 0.6885, 0.7796], ["O", 0.6878, 0.5034, 0.9121], ["Al", 0.7764, 0.1415, 0.8055], ["O", 0.1231, 0.6432, 0.8594], ["O", 0.1842, 0.7733, 0.7327], ["O", 0.177, 0.8492, 0.6287], ["Sr", 0.1932, 0.023, 0.9193], ["O", 0.3896, 0.2882, 0.6787], ["O", 0.8744, 0.6799, 0.8588], ["O", 0.1627, 0.4087, 0.8667], ["O", 0.6299, 0.6552, 0.8772], ["Al", 0.1604, 0.4777, 0.9426], ["Al", 0.8372, 0.9762, 0.8897], ["Al", 0.868, 0.3348, 0.9424], ["N", 0.8598, 0.5608, 0.7453], ["N", 0.178, 0.4773, 0.7612], ["Al", 0.4979, 0.2561, 0.7517], ["Al", 0.8693, 0.2163, 0.6954], ["Al", 0.541, 0.182, 0.9475], ["Al", 0.7876, 0.3873, 0.6558], ["Al", 0.4443, 0.6319, 0.9389], ["O", 0.6436, 0.3409, 0.6328], ["N", 0.3789, 0.1877, 0.9569], ["O", 0.4476, 0.104, 0.7723], ["N", 0.6177, 0.3786, 0.7808], ["Al", 0.9854, 0.1344, 0.647], ["N", 0.0012, 0.5069, 0.9577], ["Al", 0.0182, 0.3214, 0.7811], ["O", 0.2642, 0.4038, 0.7006], ["N", 0.8352, 0.6768, 0.9597], ["Al", 0.6632, 0.6888, 0.7335]]}, "structure_after_r2scan": {"lattice_angstrom": [[9.567, 5.524, 0.0], [-9.567, 5.524, 0.0], [0.0, 0.0, 47.164]], "sites_fractional": [["Ga", 0.9887, 0.4888, 0.5964], ["Ga", 0.1673, 0.8293, 0.5906], ["Ga", 0.0015, 0.9941, 0.5959], ["Ga", 0.1655, 0.3303, 0.599], ["Ga", 0.333, 0.6618, 0.5959], ["Ga", 0.33, 0.1605, 0.5926], ["Ga", 0.4898, 0.4951, 0.5984], ["Ga", 0.6684, 0.8324, 0.5874], ["Ga", 0.4941, 0.9958, 0.5967], ["Ga", 0.6628, 0.3339, 0.5932], ["Ga", 0.8434, 0.67, 0.5968], ["Ga", 0.8323, 0.1613, 0.5931], ["N", 0.1621, 0.6559, 0.5823], ["N", 0.3358, 0.9975, 0.5793], ["N", 0.1657, 0.1657, 0.5815], ["N", 0.3289, 0.4957, 0.5819], ["N", 0.4991, 0.8318, 0.5813], ["N", 0.4962, 0.3327, 0.581], ["N", 0.6665, 0.6617, 0.5838], ["N", 0.8355, 0.9971, 0.5794], ["N", 0.6637, 0.1639, 0.5824], ["N", 0.8305, 0.4996, 0.5812], ["N", 0.0005, 0.8309, 0.5795], ["N", 0.9988, 0.3289, 0.5819], ["Ga", 0.1656, 0.6637, 0.5404], ["Ga", 0.3343, 0.0005, 0.5389], ["Ga", 0.1663, 0.1674, 0.5405], ["Ga", 0.332, 0.4982, 0.5408], ["Ga", 0.4979, 0.8333, 0.5394], ["Ga", 0.4992, 0.3337, 0.54], ["Ga", 0.6665, 0.6631, 0.5403], ["Ga", 0.8357, 0.0012, 0.5386], ["Ga", 0.6658, 0.1661, 0.5403], ["Ga", 0.8338, 0.5006, 0.5401], ["Ga", 0.9994, 0.8335, 0.5393], ["Ga", 0.0014, 0.3337, 0.5406], ["N", 0.0, 0.5, 0.5263], ["N", 0.1667, 0.8333, 0.5263], ["N", 0.0, 0.0, 0.5263], ["N", 0.1667, 0.3333, 0.5263], ["N", 0.3333, 0.6667, 0.5263], ["N", 0.3333, 0.1667, 0.5263], ["N", 0.5, 0.5, 0.5263], ["N", 0.6667, 0.8333, 0.5263], ["N", 0.5, 0.0, 0.5263], ["N", 0.6667, 0.3333, 0.5263], ["N", 0.8333, 0.6667, 0.5263], ["N", 0.8333, 0.1667, 0.5263], ["Ga", 0.0, 0.5, 0.4848], ["Ga", 0.1667, 0.8333, 0.4848], ["Ga", 0.0, 0.0, 0.4848], ["Ga", 0.1667, 0.3333, 0.4848], ["Ga", 0.3333, 0.6667, 0.4848], ["Ga", 0.3333, 0.1667, 0.4848], ["Ga", 0.5, 0.5, 0.4848], ["Ga", 0.6667, 0.8333, 0.4848], ["Ga", 0.5, 0.0, 0.4848], ["Ga", 0.6667, 0.3333, 0.4848], ["Ga", 0.8333, 0.6667, 0.4848], ["Ga", 0.8333, 0.1667, 0.4848], ["N", 0.1667, 0.6667, 0.4712], ["N", 0.3333, 1.0, 0.4712], ["N", 0.1667, 0.1667, 0.4712], ["N", 0.3333, 0.5, 0.4712], ["N", 0.5, 0.8333, 0.4712], ["N", 0.5, 0.3333, 0.4712], ["N", 0.6667, 0.6667, 0.4712], ["N", 0.8333, 1.0, 0.4712], ["N", 0.6667, 0.1667, 0.4712], ["N", 0.8333, 0.5, 0.4712], ["N", 0.0, 0.8333, 0.4712], ["N", 1.0, 0.3333, 0.4712], ["Ga", 0.1667, 0.6667, 0.4297], ["Ga", 0.3333, 1.0, 0.4297], ["Ga", 0.1667, 0.1667, 0.4297], ["Ga", 0.3333, 0.5, 0.4297], ["Ga", 0.5, 0.8333, 0.4297], ["Ga", 0.5, 0.3333, 0.4297], ["Ga", 0.6667, 0.6667, 0.4297], ["Ga", 0.8333, 1.0, 0.4297], ["Ga", 0.6667, 0.1667, 0.4297], ["Ga", 0.8333, 0.5, 0.4297], ["Ga", 0.0, 0.8333, 0.4297], ["Ga", 1.0, 0.3333, 0.4297], ["N", 0.0, 0.5, 0.4161], ["N", 0.1667, 0.8333, 0.4161], ["N", 0.0, 0.0, 0.4161], ["N", 0.1667, 0.3333, 0.4161], ["N", 0.3333, 0.6667, 0.4161], ["N", 0.3333, 0.1667, 0.4161], ["N", 0.5, 0.5, 0.4161], ["N", 0.6667, 0.8333, 0.4161], ["N", 0.5, 0.0, 0.4161], ["N", 0.6667, 0.3333, 0.4161], ["N", 0.8333, 0.6667, 0.4161], ["N", 0.8333, 0.1667, 0.4161], ["Ga", 0.0, 0.5, 0.3746], ["Ga", 0.1667, 0.8333, 0.3746], ["Ga", 0.0, 0.0, 0.3746], ["Ga", 0.1667, 0.3333, 0.3746], ["Ga", 0.3333, 0.6667, 0.3746], ["Ga", 0.3333, 0.1667, 0.3746], ["Ga", 0.5, 0.5, 0.3746], ["Ga", 0.6667, 0.8333, 0.3746], ["Ga", 0.5, 0.0, 0.3746], ["Ga", 0.6667, 0.3333, 0.3746], ["Ga", 0.8333, 0.6667, 0.3746], ["Ga", 0.8333, 0.1667, 0.3746], ["N", 0.1667, 0.6667, 0.3611], ["N", 0.3333, 1.0, 0.3611], ["N", 0.1667, 0.1667, 0.3611], ["N", 0.3333, 0.5, 0.3611], ["N", 0.5, 0.8333, 0.3611], ["N", 0.5, 0.3333, 0.3611], ["N", 0.6667, 0.6667, 0.3611], ["N", 0.8333, 1.0, 0.3611], ["N", 0.6667, 0.1667, 0.3611], ["N", 0.8333, 0.5, 0.3611], ["N", 0.0, 0.8333, 0.3611], ["N", 1.0, 0.3333, 0.3611], ["H", 0.3333, 1.0, 0.3394], ["H", 0.1667, 0.1667, 0.3394], ["H", 0.3333, 0.5, 0.3394], ["H", 0.5, 0.8333, 0.3394], ["H", 0.6667, 0.6667, 0.3394], ["H", 0.6667, 0.1667, 0.3394], ["H", 0.8333, 0.5, 0.3394], ["H", 0.0, 0.8333, 0.3394], ["H", 1.0, 0.3333, 0.3394], ["Ga", 0.0015, 0.5024, 0.9992], ["Ga", 0.1659, 0.8347, 0.0006], ["Ga", 0.008, 0.0101, 0.9971], ["Ga", 0.1675, 0.3337, 0.0004], ["Ga", 0.3295, 0.666, 0.9991], ["Ga", 0.3409, 0.1687, 0.9973], ["Ga", 0.4963, 0.5042, 0.999], ["Ga", 0.671, 0.838, 0.002], ["Ga", 0.502, 0.9979, 0.9979], ["Ga", 0.6675, 0.3416, 0.004], ["Ga", 0.8352, 0.6724, 0.0009], ["Ga", 0.8356, 0.1725, 0.0035], ["N", 0.1659, 0.6687, 0.014], ["N", 0.3367, 0.0001, 0.0123], ["N", 0.174, 0.1683, 0.0132], ["N", 0.3333, 0.5035, 0.0139], ["N", 0.5007, 0.834, 0.013], ["N", 0.4989, 0.3393, 0.0143], ["N", 0.6658, 0.6682, 0.0138], ["N", 0.8378, 0.0051, 0.0142], ["N", 0.6633, 0.1684, 0.0135], ["N", 0.8377, 0.5063, 0.0144], ["N", 0.0023, 0.8401, 0.0132], ["N", 0.0032, 0.3392, 0.0148], ["Ga", 0.1665, 0.6666, 0.0549], ["Ga", 0.334, 0.0006, 0.0543], ["Ga", 0.1677, 0.1663, 0.0543], ["Ga", 0.3335, 0.5005, 0.0549], ["Ga", 0.4994, 0.8333, 0.0547], ["Ga", 0.4981, 0.3339, 0.0552], ["Ga", 0.6659, 0.6659, 0.0551], ["Ga", 0.835, 0.0004, 0.0552], ["Ga", 0.6653, 0.1658, 0.0553], ["Ga", 0.8352, 0.5016, 0.0555], ["Ga", 0.0007, 0.8351, 0.0547], ["Ga", 0.0016, 0.3353, 0.0555], ["N", 0.0, 0.5, 0.0686], ["N", 0.1667, 0.8333, 0.0686], ["N", 0.0, 0.0, 0.0686], ["N", 0.1667, 0.3333, 0.0686], ["N", 0.3333, 0.6667, 0.0686], ["N", 0.3333, 0.1667, 0.0686], ["N", 0.5, 0.5, 0.0686], ["N", 0.6667, 0.8333, 0.0686], ["N", 0.5, 0.0, 0.0686], ["N", 0.6667, 0.3333, 0.0686], ["N", 0.8333, 0.6667, 0.0686], ["N", 0.8333, 0.1667, 0.0686], ["Ga", 0.0, 0.5, 0.1101], ["Ga", 0.1667, 0.8333, 0.1101], ["Ga", 0.0, 0.0, 0.1101], ["Ga", 0.1667, 0.3333, 0.1101], ["Ga", 0.3333, 0.6667, 0.1101], ["Ga", 0.3333, 0.1667, 0.1101], ["Ga", 0.5, 0.5, 0.1101], ["Ga", 0.6667, 0.8333, 0.1101], ["Ga", 0.5, 0.0, 0.1101], ["Ga", 0.6667, 0.3333, 0.1101], ["Ga", 0.8333, 0.6667, 0.1101], ["Ga", 0.8333, 0.1667, 0.1101], ["N", 0.1667, 0.6667, 0.1237], ["N", 0.3333, 1.0, 0.1237], ["N", 0.1667, 0.1667, 0.1237], ["N", 0.3333, 0.5, 0.1237], ["N", 0.5, 0.8333, 0.1237], ["N", 0.5, 0.3333, 0.1237], ["N", 0.6667, 0.6667, 0.1237], ["N", 0.8333, 1.0, 0.1237], ["N", 0.6667, 0.1667, 0.1237], ["N", 0.8333, 0.5, 0.1237], ["N", 0.0, 0.8333, 0.1237], ["N", 1.0, 0.3333, 0.1237], ["Ga", 0.1667, 0.6667, 0.1652], ["Ga", 0.3333, 1.0, 0.1652], ["Ga", 0.1667, 0.1667, 0.1652], ["Ga", 0.3333, 0.5, 0.1652], ["Ga", 0.5, 0.8333, 0.1652], ["Ga", 0.5, 0.3333, 0.1652], ["Ga", 0.6667, 0.6667, 0.1652], ["Ga", 0.8333, 1.0, 0.1652], ["Ga", 0.6667, 0.1667, 0.1652], ["Ga", 0.8333, 0.5, 0.1652], ["Ga", 0.0, 0.8333, 0.1652], ["Ga", 1.0, 0.3333, 0.1652], ["N", 0.0, 0.5, 0.1788], ["N", 0.1667, 0.8333, 0.1788], ["N", 0.0, 0.0, 0.1788], ["N", 0.1667, 0.3333, 0.1788], ["N", 0.3333, 0.6667, 0.1788], ["N", 0.3333, 0.1667, 0.1788], ["N", 0.5, 0.5, 0.1788], ["N", 0.6667, 0.8333, 0.1788], ["N", 0.5, 0.0, 0.1788], ["N", 0.6667, 0.3333, 0.1788], ["N", 0.8333, 0.6667, 0.1788], ["N", 0.8333, 0.1667, 0.1788], ["Ga", 0.0, 0.5, 0.2203], ["Ga", 0.1667, 0.8333, 0.2203], ["Ga", 0.0, 0.0, 0.2203], ["Ga", 0.1667, 0.3333, 0.2203], ["Ga", 0.3333, 0.6667, 0.2203], ["Ga", 0.3333, 0.1667, 0.2203], ["Ga", 0.5, 0.5, 0.2203], ["Ga", 0.6667, 0.8333, 0.2203], ["Ga", 0.5, 0.0, 0.2203], ["Ga", 0.6667, 0.3333, 0.2203], ["Ga", 0.8333, 0.6667, 0.2203], ["Ga", 0.8333, 0.1667, 0.2203], ["N", 0.1667, 0.6667, 0.2338], ["N", 0.3333, 1.0, 0.2338], ["N", 0.1667, 0.1667, 0.2338], ["N", 0.3333, 0.5, 0.2338], ["N", 0.5, 0.8333, 0.2338], ["N", 0.5, 0.3333, 0.2338], ["N", 0.6667, 0.6667, 0.2338], ["N", 0.8333, 1.0, 0.2338], ["N", 0.6667, 0.1667, 0.2338], ["N", 0.8333, 0.5, 0.2338], ["N", 0.0, 0.8333, 0.2338], ["N", 1.0, 0.3333, 0.2338], ["H", 0.3333, 1.0, 0.2555], ["H", 0.1667, 0.1667, 0.2555], ["H", 0.3333, 0.5, 0.2555], ["H", 0.5, 0.8333, 0.2555], ["H", 0.6667, 0.6667, 0.2555], ["H", 0.6667, 0.1667, 0.2555], ["H", 0.8333, 0.5, 0.2555], ["H", 0.0, 0.8333, 0.2555], ["H", 1.0, 0.3333, 0.2555], ["N", 0.7523, 0.9824, 0.78], ["N", 0.165, 0.3258, 0.9607], ["Al", 0.1327, 0.3742, 0.7278], ["N", 0.5062, 0.9935, 0.9546], ["Al", 0.3158, 0.9921, 0.6496], ["N", 0.9996, 0.9873, 0.6351], ["O", 0.9994, 0.3274, 0.9212], ["Al", 0.0413, 0.856, 0.6475], ["Sr", 0.9173, 0.2854, 0.8679], ["O", 0.1086, 0.8986, 0.8747], ["O", 0.3032, 0.5164, 0.9147], ["O", 0.6879, 0.8466, 0.9619], ["Al", 0.9913, 0.6645, 0.9465], ["O", 0.6546, 0.5515, 0.8274], ["O", 0.6253, 0.2913, 0.7242], ["Al", 0.3026, 0.3761, 0.66], ["Al", 0.2369, 0.5749, 0.8535], ["O", 0.0092, 0.3827, 0.7058], ["Al", 0.2767, 0.3852, 0.8888], ["O", 0.5689, 0.7879, 0.7318], ["Al", 0.0857, 0.6468, 0.8171], ["Al", 0.3491, 0.3063, 0.8293], ["Al", 0.5612, 0.7697, 0.8807], ["N", 0.8355, 0.2782, 0.7737], ["O", 0.7253, 0.3793, 0.8627], ["Al", 0.5858, 0.8162, 0.7693], ["Al", 0.3187, 0.8216, 0.944], ["O", 0.7053, 0.2615, 0.922], ["Al", 0.5175, 0.5608, 0.8471], ["Al", 0.0173, 0.1089, 0.8325], ["Al", 0.6638, 0.5118, 0.9493], ["Al", 0.5911, 0.5252, 0.7917], ["Al", 0.0052, 0.8435, 0.8446], ["O", 0.7919, 0.5025, 0.6818], ["O", 0.4518, 0.2224, 0.8271], ["Sr", 0.6955, 0.6554, 0.6657], ["O", 0.4007, 0.3948, 0.8628], ["O", 0.9895, 0.8694, 0.7628], ["O", 0.9403, 0.4518, 0.6343], ["Al", 0.438, 0.8127, 0.6567], ["Al", 0.613, 0.1468, 0.7061], ["Al", 0.8433, 0.8479, 0.9472], ["N", 0.17, 0.9219, 0.6789], ["Al", 0.8462, 0.8695, 0.7851], ["Al", 0.0157, 0.7219, 0.7536], ["Al", 0.4142, 0.3822, 0.7116], ["O", 0.9764, 0.0881, 0.8692], ["N", 0.7346, 0.0848, 0.7195], ["N", 0.6445, 0.1498, 0.825], ["Al", 0.6844, 0.9092, 0.7063], ["Al", 0.56, 0.1975, 0.8521], ["O", 0.1582, 0.8133, 0.96], ["Al", 0.2762, 0.873, 0.7016], ["Al", 0.5592, 0.2086, 0.7995], ["O", 0.3597, 0.1519, 0.6317], ["Al", 0.7877, 0.5235, 0.8388], ["N", 0.7324, 0.2192, 0.674], ["N", 0.1433, 0.3144, 0.6393], ["O", 0.4004, 0.7265, 0.7767], ["O", 0.9673, 0.6714, 0.9096], ["O", 0.8388, 0.833, 0.9088], ["O", 0.4228, 0.6615, 0.8569], ["N", 0.9671, 0.2236, 0.8156], ["Sr", 0.1343, 0.5409, 0.6659], ["Al", 0.3248, 0.3195, 0.9466], ["Al", 0.6477, 0.3404, 0.897], ["N", 0.9941, 0.0152, 0.9569], ["N", 0.4136, 0.4758, 0.8082], ["O", 0.1889, 0.1612, 0.8233], ["O", 0.954, 0.1253, 0.6835], ["N", 0.4826, 0.9814, 0.6377], ["Al", 0.6675, 0.0638, 0.6516], ["O", 0.1081, 0.8133, 0.822], ["Al", 0.234, 0.6748, 0.758], ["N", 0.4684, 0.4677, 0.6379], ["O", 0.4994, 0.1868, 0.8866], ["Sr", 0.2182, 0.005, 0.791], ["Al", 0.642, 0.9484, 0.9387], ["O", 0.3183, 0.7579, 0.6842], ["Al", 0.9821, 0.1735, 0.945], ["O", 0.8965, 0.5195, 0.8119], ["N", 0.5923, 0.5273, 0.7159], ["O", 0.6191, 0.8928, 0.6704], ["Al", 0.4853, 0.3151, 0.6462], ["Al", 0.734, 0.4782, 0.7171], ["Al", 0.8122, 0.4354, 0.7747], ["O", 0.2624, 0.8157, 0.9094], ["O", 0.9336, 0.9225, 0.8202], ["N", 0.4929, 0.5049, 0.9563], ["O", 0.8873, 0.6982, 0.6351], ["O", 0.5352, 0.7873, 0.9175], ["O", 0.2021, 0.5712, 0.8167], ["Al", 0.313, 0.5477, 0.7922], ["Al", 0.795, 0.6682, 0.893], ["O", 0.6871, 0.9306, 0.8697], ["Al", 0.822, 0.1288, 0.7528], ["O", 0.8451, 0.1935, 0.9646], ["O", 0.0165, 0.2101, 0.7482], ["O", 0.665, 0.358, 0.9641], ["O", 0.3533, 0.261, 0.7393], ["Al", 0.1186, 0.7513, 0.8866], ["N", 0.3147, 0.6616, 0.9588], ["Sr", 0.0543, 0.0185, 0.7133], ["O", 0.2612, 0.2589, 0.912], ["O", 0.4404, 0.0255, 0.7017], ["O", 0.8082, 0.0502, 0.9208], ["O", 0.7921, 0.8294, 0.7095], ["O", 0.3559, 0.6687, 0.6344], ["N", 0.6755, 0.7048, 0.7742], ["O", 0.821, 0.1119, 0.6313], ["O", 0.1132, 0.6878, 0.7798], ["O", 0.6851, 0.5008, 0.9119], ["Al", 0.7803, 0.1416, 0.8053], ["O", 0.1195, 0.6374, 0.8598], ["O", 0.1905, 0.7767, 0.7333], ["O", 0.1825, 0.8529, 0.6287], ["Sr", 0.19, 0.0216, 0.9188], ["O", 0.3927, 0.2927, 0.6786], ["O", 0.8744, 0.678, 0.859], ["O", 0.1644, 0.4064, 0.8662], ["O", 0.6307, 0.6547, 0.8769], ["Al", 0.156, 0.4747, 0.9423], ["Al", 0.8339, 0.9753, 0.8897], ["Al", 0.8641, 0.3334, 0.9423], ["N", 0.8642, 0.5612, 0.7452], ["N", 0.1819, 0.4793, 0.7616], ["Al", 0.5011, 0.2584, 0.7514], ["Al", 0.8747, 0.2185, 0.6954], ["Al", 0.5393, 0.1809, 0.9478], ["Al", 0.7913, 0.3902, 0.656], ["Al", 0.4396, 0.6289, 0.9387], ["O", 0.6474, 0.3456, 0.633], ["N", 0.3767, 0.186, 0.957], ["O", 0.4515, 0.106, 0.7717], ["N", 0.6212, 0.3796, 0.7803], ["Al", 0.99, 0.1365, 0.6472], ["N", 0.9977, 0.5054, 0.9577], ["Al", 0.0223, 0.3224, 0.7813], ["O", 0.269, 0.4095, 0.7007], ["N", 0.832, 0.6759, 0.9596], ["Al", 0.6682, 0.6921, 0.7337]]}, "definitions": "The barrier for holes is the channel's valence edge less the insulator's, and that for electrons is the insulator's conduction edge less the channel's. By our own rule, the glass's valence edge passes over one filled level for every 20 anions, which in oxides usually puts it 0.2 to 0.7 eV under the highest, and with nitrogen can put it further. Its conduction edge passes over up to as many empty levels that are spread over fewer than ten atoms.", "run_times": ["r²SCAN and HSE06 on the channel's crystal (4 atoms): 11 s on 16 vCPUs (Intel Xeon).", "melt, quench and vibrations of the glass with PET-MAD, 6 runs (131 atoms): 1,914 to 2,670 s each on 4 vCPUs (AMD EPYC).", "r²SCAN relaxation of the glass in the DFT code, 6 runs (131 atoms): 128 to 364 s each on 16 vCPUs (Intel Xeon).", "levels of the glass in the DFT code, once with HSE06 and twice with dielectric-dependent PBE0, 6 runs (131 atoms): 288 to 457 s each on 16 vCPUs (Intel Xeon).", "melt and quench of the insulator on the channel with PET-MAD, 10 runs (309 atoms): 590 to 2,014 s each on 16 vCPUs (AMD EPYC, Intel Xeon).", "r²SCAN relaxation of the stack in the DFT code, 10 runs (399 atoms): 454 to 1,066 s each on 16 vCPUs (Intel Xeon)."]}